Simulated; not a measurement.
{"film": "amorphous Ga₂O₃", "defect": "one added H", "method": "Plane-wave PAW DFT in VASP 6.6.1, with the potentials In_d, Ga_d_GW, Zn, O and H, at 450 eV, in a periodic amorphous cell of about 72 metal atoms, made self-consistent at the one k-point (¼, ¼, ¼). Each run begins with a rough one in PBEsol, which in a charged cell gives a BRMIX warning, as it starts from neutral atoms. Every run is a single point at a structure that r²SCAN relaxed in our DFT code, in a cell that a learned potential had quenched. A defect's structure is a minimum from a search about one site. It needn't be the lowest there, nor its charge the stable one. The cell has one defect for about 100 O, and a uniform background cancels any charge. Its O are matched to the perfect film's by the least movement, which also names any vacant site, and a distance from the defect is from the nearest of that site and its H. r²SCAN and LAK are meta-GGAs, and HSE06 is a screened hybrid. A shift is a core electron's binding energy, as XPS sees it, less its element's mean in the perfect cell. An initial-state shift has no hole, and is that of the depth of r²SCAN's 1s level, for the metals too. A shift with the hole comes from the cost in total energy of taking an electron from one atom's O 1s, In 3d, Ga 2p or Zn 2p shell and out of the cell, while the valence electrons relax, without spin, and the atoms and the other core electrons are held. That cost less the 1s level's depth is set against its mean over eight O, or two atoms of that metal, drawn at random from the perfect cell, and the difference is added to the initial-state shift. A defect's cell is aligned with the perfect one on the levels of the half of the atoms that lie furthest from the defect. The atoms described are any hydroxyl's O, the nearest metal to any H on metal and, where electrons are trapped, the nearby metal or pair of metals whose spheres gain most s electrons in r²SCAN. Beside an H, those must also match the metals that hold the electrons in our DFT code. If that leaves no O or no metal, the most changed one is added, which is that within 4 Å whose 1s level the defect moves most, up or down. In, Ga and Zn count as bonded to O within 2.65, 2.35 and 2.5 Å, and to H within 2.45, 2.2 and 2.25, and H to O within 1.3.", "film's_making": "The film is modelled by 8 cubic, periodic and stoichiometric cells of 180 atoms, with no surface and no hydrogen of their own. A learned potential cooled each from a melt, at 10 K/ps from 1,900 to 700 K, at no pressure. r²SCAN relaxed the cells to zero pressure, though a cube keeps a shear stress of about 1 GPa, and aged them: it put a vacancy (neutral, and +2) or a proton at each O, or a hydride beside each metal atom, relaxed, undid that and relaxed again, and kept any form that was over 0.04 eV lower with no O–O or metal–metal bond. A wider search can still find lower ones. A sputtered or ALD film isn't made so, and its structure may differ.", "known_errors": "An initial-state shift can have the wrong sign beside a defect: in our first 450 or so defects, r²SCAN's hole added 0.4 to 1.0 eV at a hydroxyl, and took 0.3 to 1.0 eV from a metal with trapped electrons, 0.2 ± 0.1 from a hydride's metal and 0.1 ± 0.2 from an O beside a vacancy. Beside a charged defect that was alone, with no free carriers, the shifts would be roughly 0.2 eV higher for each positive charge and lower for each negative one, which can be 100% of them, and that isn't added. The few drawn atoms leave the zero of the shifts with a hole unsure by about 0.04 eV, or 8% of a shift of 0.5 eV. In five defects' cells, a cutoff of 600 eV or four k-points moved r²SCAN's shifts by at most 0.01 eV, or 2% of their mean size. Between gases, such shifts were within about 5% of those of PySCF with all electrons, though each metal had only two or three gases. No larger cell was tried, and no second code has repeated a film.", "lab_check": "Against hydroxyls' measured O 1s shifts in eight crystalline hydroxides and oxyhydroxides, r²SCAN's were 14% (0.16 eV) off on average, mostly too small, which passes our bar of 25%. LAK's and HSE06's were 12% off. In amorphous InGaZnO₄, ZnGa₂O₄ and ZnAl₂O₄, seven separations of O 1s from a metal's line, less the same in that metal's own oxide, were 92% (0.23 eV) off in r²SCAN, which misses that bar, though the sources themselves scatter by 0.1 to 0.3 eV. The shifts of metal–metal bonds in GaSe and InSe had the right sign and were 33% too small, but are too few for a test. No shift at a vacancy or a hydride was checked.", "series": "XPS shifts: added H atoms in amorphous Ga₂O₃", "cell": {"name": "cell 6, site 112", "atoms_with_no_defect": "Ga72 O108", "side_Å": 12.91, "film's_density_g/cm³": 5.26}, "charge": "−1", "hydrogen_is": "H on metal", "atoms_within_4_Å_of_the_defect_or_described_below,_by_their_numbers_in_this_cell,_xyz_in_Å": "H 180: 0.00 0.00 0.00; Ga 4: -1.07 -0.58 0.99; Ga 8: 2.15 1.17 0.41; O 85: -0.89 0.64 -2.25; O 112: -1.00 -2.42 0.31; O 113: 1.54 1.78 -1.21; O 150: -1.49 1.26 1.79; O 79: 2.50 -0.62 1.01; O 178: -0.13 -0.91 2.62; O 128: 1.39 1.84 1.88; Ga 2: -1.76 1.99 -1.37; O 93: -0.78 2.94 -0.14; O 104: -2.97 -0.53 0.99; Ga 44: 1.01 1.04 -2.84; O 105: 1.78 -2.51 -1.02; Ga 40: -0.32 2.67 1.83; Ga 20: 1.57 -1.56 2.39; Ga 16: 0.57 -3.47 0.13; O 129: -0.96 -2.20 -2.63; Ga 6: 0.88 -2.29 -2.63; Ga 47: 3.26 -1.59 -0.38; O 81: 1.60 -0.69 -3.24; Ga 24: -1.69 -0.64 -3.27; Ga 10: -1.83 -3.14 -1.18; Ga 67: -3.26 1.50 1.38; O 82: -3.46 1.71 -0.53; O 130: 1.24 -3.28 1.83", "about_this_form": ["This form came from a search for H on metal, which usually isn't the lowest at this charge: in r²SCAN a hydroxyl beside a metal–metal bond is often lower.", "The film doesn't go back once this defect is undone, so its changes include a lasting rearrangement."], "atoms": [{"line": "O 1s of atom 112", "is": "the most changed O within 4 Å", "neighbours_(and_how_many_O_each_metal_has)": "Ga at 1.85 Å (5 O), Ga at 1.89 Å (5 O), Ga at 1.97 Å (4 O)", "from_the_defect_Å": 2.64, "in_the_perfect_film": "Ga at 1.83 Å (4 O), Ga at 1.90 Å (5 O), Ga at 1.93 Å (5 O)", "moved_from_there_Å": 0.29, "initial-state_shift_in_r²SCAN_eV": -0.53, "of_which_the_change_from_the_perfect_film_eV": -0.65, "shift_with_the_hole_eV": {"r²SCAN": -0.57, "LAK": -0.55, "HSE06": -0.59}}, {"line": "Ga 2p of atom 4", "is": "the nearest metal to an H on metal", "neighbours": "O at 1.90, 1.91, 1.97 and 2.05 Å; H at 1.57 Å; nearest metal Ga at 3.04 Å", "from_the_defect_Å": 1.57, "in_the_perfect_film": "O at 1.83, 1.86, 1.86 and 1.92 Å; nearest metal Ga at 2.97 Å", "moved_from_there_Å": 0.62, "initial-state_shift_in_r²SCAN_eV": -0.55, "of_which_the_change_from_the_perfect_film_eV": -0.76, "shift_with_the_hole_eV": {"r²SCAN": -0.66, "LAK": -0.66, "HSE06": -0.68}}], "other_atoms_within_4_Å": {"columns": "the atom (and its neighbours), its distance from the defect in Å, its initial-state shift in r²SCAN, and the change in that from the perfect film, in eV", "rows": ["Ga 8 (4 O) 2.49 -0.13 0.01", "O 85 (Ga3) 2.50 0.21 -0.05", "O 113 (Ga3) 2.64 -0.44 0.10", "O 150 (Ga3) 2.65 -0.86 -0.58", "O 79 (Ga3) 2.77 0.97 0.51", "O 178 (Ga3) 2.77 0.12 -0.27", "O 128 (Ga3) 2.98 -0.01 0.00", "Ga 2 (4 O) 2.99 0.10 -0.03", "O 93 (Ga3) 3.05 -0.20 -0.14", "O 104 (Ga3) 3.18 -0.30 -0.41", "Ga 44 (5 O) 3.19 -0.34 -0.28", "O 105 (Ga3) 3.24 0.70 0.11", "Ga 40 (5 O) 3.25 -0.23 -0.24", "Ga 20 (4 O) 3.26 0.45 0.02", "Ga 16 (5 O) 3.52 0.03 -0.18", "O 129 (Ga3) 3.56 0.27 0.06", "Ga 6 (4 O) 3.60 0.15 0.02", "Ga 47 (4 O, was 5 O) 3.64 0.70 0.33", "O 81 (Ga3) 3.68 0.20 0.12", "Ga 24 (4 O) 3.74 -0.15 0.08", "Ga 10 (5 O) 3.82 -0.19 -0.16", "Ga 67 (5 O) 3.84 -0.29 -0.09", "O 82 (Ga3) 3.90 0.46 0.07", "O 130 (Ga3) 3.96 0.06 -0.41"]}, "initial-state_shifts_in_r²SCAN_of_the_cell's_108_O": {"mean_change_from_the_perfect_film_of_the_14_within_4_Å_eV": -0.11, "greatest_eV": {"here": 1.12, "at_the_same_sites_in_the_perfect_film": 1.18}, "number_over_+0.8_eV": {"here": 6, "at_the_same_sites_in_the_perfect_film": 2}}, "rough_addition_to_the_shifts_beside_the_defect_if_it_were_alone,_with_no_background_or_free_carriers,_as_a_point_charge_in_the_film's_calculated_static_permittivity_eV": -0.23, "mean_seconds_for_one_hole_on_16_vCPUs,_with_the_last_two_starting_from_r²SCAN's_orbitals": {"the start in PBEsol": 274, "r²SCAN": 358, "LAK": 428, "HSE06": 2837}, "run_times": ["r²SCAN ground state, with core levels and field gradients, in VASP, 2 runs (180 to 181 atoms): 647 to 790 s each on 16 vCPUs (AMD EPYC).", "single points with a core hole in r²SCAN, then LAK, then HSE06, in VASP, 2 runs (181 atoms): 3,219 to 4,581 s each on 16 vCPUs (AMD EPYC, Intel Xeon).", "LAK ground state, with core levels and field gradients, in VASP (181 atoms): 761 s on 16 vCPUs (AMD EPYC).", "HSE06 ground state, with core levels and field gradients, in VASP (181 atoms): 3,373 s on 16 vCPUs (AMD EPYC)."]}